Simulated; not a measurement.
{"series": "Guests making the same hops into vacancies of amorphous W₅₀Si₂₀N₃₀, in which only the guest changes", "guest": "Ag", "host": "amorphous W₅₀Si₂₀N₃₀", "what": "One Ag atom on a site of W, hopping into a vacancy of that site's element beside it. A real glass needn't diffuse by vacancies, which can close up, above all when it's warm.", "method": "Plane-wave PAW DFT in our DFT code, in neutral cells at the host's own lattice, with a Gaussian smearing of 0.1 eV and no vibrational terms. r²SCAN relaxed the atoms to about 0.025 eV/Å, and ran climbing-image elastic bands to 0.06, at the one k-point (¼, ¼, ¼) and without the program's default test that a top has only one unstable direction. Its energies are single points with a search for lower electronic states, on a shifted 2×2×2 mesh, with a smooth cutoff centred on 510 eV, and are extrapolated to no smearing. PBEsol and RPBE have the same structures, scaled to the host's volume in that functional, with no relaxation or search of their own, so a very low barrier can come out negative. They start from r²SCAN's state, or for a foreign guest from V to Ni afresh, with a moment on it.", "search": "The learned potential PET-MAD-S 1.6 tried 24 random vacancies, each with up to three of its nearest like atoms. 24 stayed open at both ends of a hop with a barrier, and each took its easiest such hop. r²SCAN ran 12 of them for the host's own atom, and these are among those that it confirmed. So they aren't a fair sample of all its sites, and probably favour that atom over a guest. A guest starts from that atom's band. The potential also relaxed three bowed paths for it, and r²SCAN ran the lowest that went another way, if that was about as low. Other neighbours' hops, and the vacancy's way back round the guest, weren't tried.", "definitions": "The substitution energy is that of exchanging a host atom for the guest, with both elements as reservoirs. It and the binding count from any lower state to which the host relaxed once its atom was put back (host_settled_by_eV). A vacancy's formation energy is against its own element too. The binding is positive where the guest makes the vacancy cheaper to form. The barrier is the path's top over its start. The activation over the host's own atom is the guest's barrier, less that atom's on the same hop and less the binding. An element's reference is its crystal, relaxed in each functional: face-centred cubic Ag; body-centred cubic W. A rate is (kT/h) exp(−barrier/kT), with that prefactor assumed, for a guest that is already at the start. It ignores the hop back, and so is no rate of diffusion. Neighbours lie within 0.45 Å of the sum of the two covalent radii. Charges and volumes are Bader's, and are null where the program warned of unstable basins at or beside the guest, and for Be, whose charges proved erratic. Moments are Hirshfeld's, and in a host that is otherwise no magnet a small one on the cell alone may be an artefact. atoms_near lists those within 3.6 Å of the guest, by their x, y and z from it in Å. band is at the one k-point, and gives each image's distance of the guest from its start in Å, and its energy in eV. Of the other bands, an unfinished one was usually stopped as too high, so its top is no saddle, and one to no well ends under 0.05 eV below its top. band's_warnings are the program's own codes. estimated_change_at_a_relaxed_volume_eV comes from the pressures and the bulk modulus, and isn't included in any value.", "lab_check": "This sort of host hasn't been checked. In metallic glasses, changes between guests in the main method's mean activation over the host's own atom missed those in measured activation energies of diffusion by 105% of their size.", "known_errors": "Sites differ, and one guest's barriers in one host scatter by a median 60% of their mean. A missed path leaves a barrier too high. Twice as many bowed paths from another seed moved 48 barriers by a mean of 0.000 eV (0.0% of their mean size). Going from the one k-point to the mesh moved 1309 barriers of voids and vacancies by a mean of 0.05 eV (5% of their mean size), and a 3×3×3 mesh then moved 16 voids' barriers by a mean of 0.02 eV (1% of their mean size). VASP's r²SCAN, on the same structures, differed from 23 barriers by a mean of 0.005 eV (0.5% of their mean size). The test of a top's order left 13 voids' barriers unchanged, 12 of them in metallic glasses. Three more, in trial cells of nitrides, gave no comparison, as the repeat found a lower start. No larger cell was tried.", "note": "These cells have only 0.4 to 0.9 N beside each Si, against 2.2 to 3.2 in our W–Si–N glasses with more N. So fast a quench may leave too few Si–N bonds, and the effect on these values is untested.", "the_host": {"cells": "3 periodic cells with no surface, chosen from four or five for a low energy and no strong Bragg peak, though so small a cell can be partly ordered or demixed. Learned potentials quenched them from the melt (NEP89, under 1 GPa, at about 8 and 30 K/ps; PET-MAD-S 1.6 at about 200 K/ps), with springs to keep hot anions from pairing. The learned PET-MAD-S 1.6 annealed each briefly and kept whichever of 340 or more local disturbances, swaps of unlike atoms among them, lowered it, and r²SCAN relaxed it to about zero stress. Such a glass can still settle further, and a deposited film can be more porous, less pure or crystalline.", "atoms_in_a_cell": {"N": 33, "Si": 22, "W": 55}, "in_r²SCAN_without_spin": {"density_g_cm3": 13.04, "one_cell's_rough_bulk_modulus_GPa": 250, "states_at_the_Fermi_level_per_eV_and_atom": 0.35, "mean_Bader_charges_e": {"N": -1.6, "Si": 0.22, "W": 0.87}}}, "over_the_hops": {"on_W_sites": {"substitution_energy_eV": {"count": 4, "mean": {"r²SCAN": 2.1, "PBEsol": 2.06, "RPBE": 1.96}, "r²SCAN's_range": [1.52, 2.49], "r²SCAN's_standard_error": 0.21, "methods'_agreement_beyond_0.05_eV": {"on_each_member's_sign": {"agree": 4, "disagree": 0}, "on_each_pair's_order": {"agree": 5, "disagree": 0, "too_close_to_tell": 1}}}, "binding_to_the_vacancy_eV": {"count": 1, "mean": {"r²SCAN": 0.53, "PBEsol": 0.58, "RPBE": 0.5}, "methods'_agreement_beyond_0.05_eV": {"on_each_member's_sign": {"agree": 1, "disagree": 0}}}, "barrier_eV": {"count": 2, "mean": {"r²SCAN": 0.28, "PBEsol": 0.2, "RPBE": 0.28}, "r²SCAN's_range": [0.17, 0.38], "r²SCAN's_standard_error": 0.1, "methods'_agreement_beyond_0.05_eV": {"on_each_member's_sign": {"agree": 2, "disagree": 0}, "on_each_pair's_order": {"agree": 1, "disagree": 0}}}, "activation_over_the_host's_own_atom_eV": {"count": 1, "mean": {"r²SCAN": -2.31, "PBEsol": -2.24, "RPBE": -2.16}, "methods'_agreement_beyond_0.05_eV": {"on_each_member's_sign": {"agree": 1, "disagree": 0}}}}}, "hops": [{"hop": 1, "cell": 1, "between_sites_of": "W", "no_barrier": "From both sites the guest relaxed to within 1 Å of one place, so it makes no hop between them.", "no_binding": "The guest's places with and without the vacancy are 1.1 Å apart, so the difference between two sites might count as binding.", "doubts": ["At the start, the guest lies over 1 Å from its place in the hop of the host's own atom.", "Some of these results are doubtful; see the notes after them."], "substitution_energy_eV": {"r²SCAN": 2.17, "PBEsol": 2.04, "RPBE": 1.98}, "barrier_of_the_host's_own_atom_eV": {"r²SCAN": 0.62, "PBEsol": 0.72, "RPBE": 0.6}, "vacancy's_formation_energy_with_no_guest_eV": {"r²SCAN": 0.87, "PBEsol": 1.11, "RPBE": 0.58}, "host_settled_by_eV": {"r²SCAN": 1.08}, "in_r²SCAN": {"with_no_vacancy": {"distance_from_the_site_Å": 0.5, "neighbours": {"N": {"count": 4, "shortest_Å": 2.31, "mean_Å": 2.47}, "Si": {"count": 2, "shortest_Å": 2.87, "mean_Å": 2.91}, "W": {"count": 6, "shortest_Å": 2.63, "mean_Å": 3.06}}, "charge_e": 0.15, "volume_Å³": 16.0, "moment_μB": 0.0}, "at_the_start": {"neighbours": {"N": {"count": 3, "shortest_Å": 2.26, "mean_Å": 2.44}, "W": {"count": 6, "shortest_Å": 2.9, "mean_Å": 3.08}}, "charge_e": 0.3, "volume_Å³": 18.4, "moment_μB": 0.0}}, "notes_on_the_results": {"doubts": ["The host settled by 1.1 eV around this guest, so its cell is no longer quite the one that other guests met."]}}, {"hop": 2, "cell": 2, "between_sites_of": "W", "barrier_eV": {"r²SCAN": 0.38, "PBEsol": 0.26, "RPBE": 0.43}, "end_over_start_eV": {"r²SCAN": 0.3, "PBEsol": 0.17, "RPBE": 0.39}, "substitution_energy_eV": {"r²SCAN": 2.49, "PBEsol": 2.37, "RPBE": 2.32}, "binding_to_the_vacancy_eV": {"r²SCAN": 0.53, "PBEsol": 0.58, "RPBE": 0.5}, "activation_over_the_host's_own_atom_eV": {"r²SCAN": -2.31, "PBEsol": -2.24, "RPBE": -2.16}, "barrier_of_the_host's_own_atom_eV": {"r²SCAN": 2.16, "PBEsol": 1.92, "RPBE": 2.09}, "vacancy's_formation_energy_with_no_guest_eV": {"r²SCAN": 1.07, "PBEsol": 1.34, "RPBE": 0.92}, "log10_of_the_hop's_rate_per_s": {"100 °C": {"r²SCAN": 7.7, "PBEsol": 9.4, "RPBE": 7.1, "spread": 2.3}, "400 °C": {"r²SCAN": 10.3, "PBEsol": 11.2, "RPBE": 9.9, "spread": 1.3}}, "in_r²SCAN": {"with_no_vacancy": {"distance_from_the_site_Å": 0.5, "neighbours": {"N": {"count": 1, "shortest_Å": 2.11, "mean_Å": 2.11}, "Si": {"count": 3, "shortest_Å": 2.48, "mean_Å": 2.58}, "W": {"count": 8, "shortest_Å": 2.7, "mean_Å": 3.08}}, "charge_e": -0.27, "volume_Å³": 16.2, "moment_μB": 0.0}, "at_the_start": {"neighbours": {"N": {"count": 1, "shortest_Å": 2.15, "mean_Å": 2.15}, "Si": {"count": 3, "shortest_Å": 2.51, "mean_Å": 2.64}, "W": {"count": 7, "shortest_Å": 2.76, "mean_Å": 3.07}}, "charge_e": -0.08, "volume_Å³": 16.7, "moment_μB": 0.0, "atoms_near": "N 1.98 0.83 0.00; Si -0.53 -1.19 -2.15; Si -2.16 0.91 1.29; Si -0.92 -2.51 0.63; W -2.60 -0.73 -0.58; W 1.20 -1.59 2.10; W 1.29 -2.48 -0.99; W -0.12 1.15 2.80; W 1.41 2.72 0.30; Si 2.69 0.62 -1.56; Si -0.95 2.91 1.04; W -2.20 2.22 -1.05; N 2.63 -1.17 -1.67; W 2.70 0.80 2.00; W -2.09 -1.11 2.62; N -1.64 1.40 -2.81"}, "at_the_top": {"neighbours": {"N": {"count": 2, "shortest_Å": 2.4, "mean_Å": 2.41}, "Si": {"count": 2, "shortest_Å": 2.51, "mean_Å": 2.58}, "W": {"count": 6, "shortest_Å": 2.75, "mean_Å": 3.06}}, "charge_e": 0.09, "volume_Å³": 16.8, "moment_μB": 0.0, "atoms_near": "N 1.79 -0.27 1.57; N -1.84 0.40 -1.52; Si -0.63 -2.37 -0.54; Si 2.59 -0.62 0.05; W -2.44 1.24 0.30; W 1.39 1.74 1.73; W -0.35 3.03 0.02; N 0.76 -0.31 -3.01; W 1.40 -2.01 -2.01; Si -0.99 1.92 2.38; W -2.68 -1.68 0.72; Si -2.08 -0.10 2.54; W -1.22 -0.87 -3.00; N 2.44 -2.38 -0.15; W 2.50 0.72 -2.40"}, "moving_most_across_the_top": "the guest", "at_the_end": {"neighbours": {"N": {"count": 1, "shortest_Å": 2.36, "mean_Å": 2.36}, "Si": {"count": 2, "shortest_Å": 2.55, "mean_Å": 2.64}, "W": {"count": 7, "shortest_Å": 2.83, "mean_Å": 3.02}}, "charge_e": 0.03, "volume_Å³": 16.5, "moment_μB": 0.0}, "jump_Å": 2.3, "neighbours_left_behind": 8, "other_atoms_that_moved_over_1_Å": [], "band": [[0.0, 0.0], [0.1, 0.07], [0.2, 0.15], [0.5, 0.14], [1.0, 0.29], [1.4, 0.36], [1.7, 0.4], [2.0, 0.37], [2.3, 0.34]], "moved_with_spin": false, "rise_in_the_cell's_pressure_from_start_to_top_GPa": -1.12, "estimated_change_at_a_relaxed_volume_eV": {"barrier": -0.03}}}, {"hop": 3, "cell": 2, "between_sites_of": "W", "no_binding": "The guest's places with and without the vacancy are 2.1 Å apart, so the difference between two sites would count as binding.", "doubts": ["At the start, the guest lies over 1 Å from its place in the hop of the host's own atom.", "Some of these results are doubtful; see the notes after them."], "barrier_eV": {"r²SCAN": 0.17, "PBEsol": 0.14, "RPBE": 0.13}, "end_over_start_eV": {"r²SCAN": 0.15, "PBEsol": 0.14, "RPBE": 0.11}, "substitution_energy_eV": {"r²SCAN": 2.2, "PBEsol": 2.3, "RPBE": 2.06}, "barrier_of_the_host's_own_atom_eV": {"r²SCAN": 0.49, "PBEsol": 0.6, "RPBE": 0.44}, "log10_of_the_hop's_rate_per_s": {"100 °C": {"r²SCAN": 10.5, "PBEsol": 11.0, "RPBE": 11.1, "spread": 0.6}, "400 °C": {"r²SCAN": 11.8, "PBEsol": 12.1, "RPBE": 12.1, "spread": 0.3}}, "in_r²SCAN": {"with_no_vacancy": {"distance_from_the_site_Å": 0.9, "neighbours": {"N": {"count": 3, "shortest_Å": 2.07, "mean_Å": 2.18}, "W": {"count": 7, "shortest_Å": 2.75, "mean_Å": 3.06}}, "charge_e": 0.39, "volume_Å³": 15.4, "moment_μB": 0.0}, "at_the_start": {"neighbours": {"N": {"count": 1, "shortest_Å": 2.19, "mean_Å": 2.19}, "Si": {"count": 2, "shortest_Å": 2.41, "mean_Å": 2.6}, "W": {"count": 6, "shortest_Å": 2.96, "mean_Å": 3.17}}, "charge_e": 0.03, "volume_Å³": 19.1, "moment_μB": 0.0, "atoms_near": "N 0.16 -1.62 -1.46; Si -0.69 1.99 1.16; N 1.98 -1.90 0.11; Si 0.92 0.68 2.55; W 2.07 -1.18 -1.76; W -1.04 -1.22 2.51; W -2.94 0.63 0.62; W 1.57 -1.96 2.11; N -2.80 1.14 -1.26; W -1.66 2.76 -0.94; W 2.41 1.38 -1.91; N 2.85 2.05 -0.01; W -0.86 -3.09 -1.52; N 1.48 0.24 -3.25"}, "at_the_top": {"neighbours": {"N": {"count": 1, "shortest_Å": 2.21, "mean_Å": 2.21}, "Si": {"count": 2, "shortest_Å": 2.76, "mean_Å": 2.82}, "W": {"count": 7, "shortest_Å": 2.66, "mean_Å": 3.06}}, "charge_e": -0.1, "volume_Å³": 18.5, "moment_μB": 0.0}, "moving_most_across_the_top": "W, 5.1 Å from the guest", "at_the_end": {"neighbours": {"N": {"count": 1, "shortest_Å": 2.21, "mean_Å": 2.21}, "Si": {"count": 2, "shortest_Å": 2.76, "mean_Å": 2.83}, "W": {"count": 7, "shortest_Å": 2.66, "mean_Å": 3.05}}, "charge_e": -0.11, "volume_Å³": 18.5, "moment_μB": 0.0}, "jump_Å": 1.18, "neighbours_left_behind": 2, "other_atoms_that_moved_over_1_Å": [], "band": [[0.0, 0.0], [0.1, 0.01], [0.2, 0.06], [0.4, 0.12], [0.6, 0.19], [0.8, 0.22], [1.0, 0.24], [1.1, 0.24], [1.1, 0.25], [1.2, 0.24], [1.2, 0.24]], "moved_with_spin": false, "rise_in_the_cell's_pressure_from_start_to_top_GPa": 0.4, "estimated_change_at_a_relaxed_volume_eV": {"barrier": -0.01}}, "notes_on_the_results": {"doubts": ["The end lies under 0.05 eV below the top, on the band or in the single points, so the guest may fall straight back."]}}, {"hop": 4, "cell": 3, "between_sites_of": "W", "no_barrier": "From both sites the guest relaxed to within 1 Å of one place, so it makes no hop between them.", "no_binding": "The guest's places with and without the vacancy are 2.5 Å apart, so the difference between two sites would count as binding.", "doubts": ["At the start, the guest lies over 1 Å from its place in the hop of the host's own atom."], "substitution_energy_eV": {"r²SCAN": 1.52, "RPBE": 1.49}, "barrier_of_the_host's_own_atom_eV": {"r²SCAN": 1.58, "PBEsol": 1.82, "RPBE": 1.44}, "vacancy's_formation_energy_with_no_guest_eV": {"PBEsol": 1.72, "RPBE": 1.43}, "in_r²SCAN": {"with_no_vacancy": {"distance_from_the_site_Å": 0.4, "neighbours": {"N": {"count": 1, "shortest_Å": 2.17, "mean_Å": 2.17}, "Si": {"count": 3, "shortest_Å": 2.51, "mean_Å": 2.52}, "W": {"count": 7, "shortest_Å": 2.84, "mean_Å": 3.09}}, "charge_e": -0.05, "volume_Å³": 16.0, "moment_μB": 0.0}, "at_the_start": {"neighbours": {"Si": {"count": 1, "shortest_Å": 2.33, "mean_Å": 2.33}, "W": {"count": 9, "shortest_Å": 2.68, "mean_Å": 3.06}}, "charge_e": -0.37, "volume_Å³": 18.9, "moment_μB": 0.0}}}], "run_times": ["r²SCAN relaxations and elastic bands in our DFT code, for a hop into a vacancy, 4 runs (109 atoms): 31 to 70 s each on one H200.", "searches for lower electronic states, and single points in r²SCAN, PBEsol and RPBE, in our DFT code, 4 runs (109 atoms): 2,200 to 2,543 s each on 16 vCPUs (AMD EPYC).", "a search for paths on the learned potential PET-MAD-S 1.6, 4 runs (109 atoms): 65 to 571 s each on 4 vCPUs (AMD EPYC).", "r²SCAN relaxations and elastic bands in our DFT code, for a hop into a vacancy, 4 runs (109 atoms): 19 to 40 s each on one H100.", "searches for lower electronic states, and single points in r²SCAN, PBEsol and RPBE, in our DFT code, 9 runs (109 to 110 atoms): 29 to 95 s each on one H100.", "r²SCAN relaxations in our DFT code, of a guest on the host's site, 4 runs (110 atoms): 155 to 347 s each on 8 vCPUs (AMD EPYC).", "r²SCAN relaxation of an element's crystal in our DFT code, 2 runs (1 atoms): 8 to 9 s each on 8 vCPUs (AMD EPYC).", "PBEsol relaxation of an element's crystal in our DFT code, 2 runs (1 atoms): 6 to 7 s each on 8 vCPUs (AMD EPYC).", "RPBE relaxation of an element's crystal in our DFT code, 2 runs (1 atoms): 7 to 8 s each on 8 vCPUs (AMD EPYC).", "searches for lower electronic states, and single points in r²SCAN, PBEsol and RPBE, in our DFT code, 3 runs (110 atoms): 29 to 40 s each on one H200."]}